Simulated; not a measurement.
{"formula": "MnCl2·2H2O", "space_group": "C2/m", "property": "altermagnetism and spin splitting", "method": {"name": "r²SCAN+U+rVV10 (U = 1.7 eV on Mn)", "program": "dft", "known_error": "Its classing of a given order agreed with a second analysis for all 137 antiferromagnets in our tests, so it is as sure as the calculated order and structure."}, "notes": ["These values belong to the calculated collinear order, which may well not be the real one, and another order would have others.", "The remaining notes are on the crystal's structure and ground state.", "In our tests on oxides of divalent Mn or Ni, the gap in r²SCAN with a U was mostly too narrow, by up to 1.8 eV.", "r²SCAN+U+rVV10 can choose the wrong magnetic order, or give one to a crystal that really has none."], "values": {"is_altermagnet": false, "largest_spin_moment_within_a_sphere_μB": 4.21}, "structure": {"cell": {"a": 7.232, "b": 8.659, "c": 3.666, "beta": 97.5}, "sites": [["Mn", "2a", 0, 0, 0], ["O", "4g", 0, 0.2457, 0], ["H", "8j", 0.0825, 0.3126, 0.1608], ["Cl", "4i", 0.2478, 0, 0.5517]], "relaxed_in": "r²SCAN+U+rVV10 (U = 1.7 eV on Mn)", "starting_structure": "a measured one from the Crystallography Open Database"}, "ground_state": {"method": "r²SCAN+U+rVV10", "program": "dft", "energy_above_hull_meV_per_atom": 0, "magnetic_order": "antiferromagnetic"}, "notes_on_the_results": {"notes": ["In the calculated order, spins are opposed in all of the Mn–Mn pairs at 3.67 Å. The real crystal's pattern can be another.", "It isn't an altermagnet, since a translation takes one spin's atoms to the other's, which makes the two spins' bands the same at every k-point. None of the orders that were searched is one."]}}